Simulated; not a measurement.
{"formula": "Gd", "space_group": "P6_3/mmc", "property": "relaxed structure and ground state", "method": {"name": "vdW-DF-cx", "program": "VASP 6.6.1", "in_general": "The crystal is relaxed with density functional theory in VASP, a plane-wave PAW code, using vdW-DF-cx, a nonlocal van der Waals functional, with spin. DFT starts from a learned potential's guess (PET-MAD or PET-OMat) where that lies near the starting structure, and from the starting structure too where the guess goes far. A few collinear magnetic orders are tried wherever a moment survives, and the relaxation keeps the starting symmetry unless such an order lowers it. All this is at 0 K, for perfectly ordered crystals, without zero-point energy, spin–orbit coupling or a Hubbard U. VASP gives the energies, forces and stresses, and our own optimiser moves the atoms and the cell, with the stress corrected for the finite cutoff."}, "values": {"volume_Å3_per_atom": 30.9, "density_g_per_cm3": 8.45, "formation_energy_eV_per_atom": 0.0, "band_gap_eV": 0.0, "magnetic_order": "antiferromagnetic", "net_spin_moment_μB_per_formula_unit": 0.0, "largest_atomic_spin_moment_μB": 7.22}, "structure": {"cell": {"a": 3.55, "c": 5.663}, "sites": [["Gd", "2c", "1/3", "2/3", 0.25]], "relaxed_in": "vdW-DF-cx", "starting_structure": "a measured one from the Crystallography Open Database", "before_relaxation": {"space_group": "P6_3/mmc", "cell": {"a": 3.636, "c": 5.783}, "sites": [["Gd", "2c", "1/3", "2/3", 0.25]]}}, "measured": ["Measured at an unlisted temperature: a = 3.636 Å and c = 5.783 Å (Spedding et al., Acta Crystallographica, 1956; COD 9010991). The relaxed volume is 6.7% smaller."], "notes_on_the_results": {"notes": ["Relaxed Gd: space group P6_3/mmc, 2 atoms in the primitive cell, 30.90 Å³ per atom, 8.45 g/cm³", "Neighbours: Gd has 12 Gd (6 at 3.50 and 6 at 3.55 Å) [anticuboctahedron].", "Formation energy: 0.000 eV per atom, from hcp Gd (space group P6_3/mmc, antiferromagnetic in vdW-DF-cx, unlike the real metal).", "Magnetism: antiferromagnetic, with no net moment. Spins are opposed in all of the Gd–Gd pairs at 3.50 Å and in none at 3.55 Å. The spins form alternating (001) layers, 2.8 Å apart. The moments within atomic spheres, whose radii are about 0.4 of each atom's shortest bond and so grow with it, are Gd ±7.22 μB.", "This is the lowest state found from seven collinear starts. On the structure relaxed from parallel spins, rougher runs with fewer k-points give the states these energies in meV per Gd, by the share of Gd–Gd pairs that are opposed: this order (all at 3.52 Å, none at 3.57 Å and all at 5.02 Å), −14.7; parallel, 0; 1/3 at 3.52 Å, 2/3 at 3.57 Å and all at 5.02 Å, +0.4; half at 3.52 Å, 2/3 at 3.57 Å and half at 5.02 Å, +3.4. With each relaxed and with the full k-points, this state lies 16.9 meV per Gd below parallel spins. The list leaves out further states, from +5.0 up.", "Band gap (vdW-DF-cx): none, so it is a metal. The density of states at the Fermi level, averaged over about 0.1 eV, is 1.38 per eV per atom."]}, "run_times": {"this_calculation": ["VASP, vdW-DF-cx single point, 12 runs (spin-polarised, light settings): from 19 s (2 atoms, 100 k-points) to 7.2 min (8 atoms, 252 k-points) on 16 vCPUs, summing to 20 min.", "The learned potential PET-OMat, finite-difference Hessian to precondition DFT's relaxation, 4 runs (2 atoms): 8 to 13 s each on 4 vCPUs (AMD EPYC), summing to 41 s.", "VASP, vdW-DF-cx relaxation, 4 runs (2 atoms, spin-polarised, 3 steps): from 98 s (847 k-points) to 4.6 min (2,250 k-points) on 16 vCPUs (AMD EPYC), summing to 12 min.", "VASP, vdW-DF-cx single point with band energies (2 atoms, 2,250 k-points, bands at 174 k-points, spin-polarised): 2.2 min on 16 vCPUs (Intel Xeon).", "Together these used 9.4 vCPU-hours."]}}